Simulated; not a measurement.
{"formula": "Ca2Pt4CuSb3", "space_group": "P-4m2", "property": "electric field gradients and quadrupole couplings", "method": {"name": "r²SCAN", "program": "dft", "known_error": "These runs use's own PAW data, which differ from the ground state's."}, "notes": ["The gradients are for atoms at rest. Vzz is the tensor's principal value of largest size. A coupling is the size of eQVzz/h, for the isotope's tabulated quadrupole moment Q (Stone, IAEA, INDC(NDS)-0833, 2021). A site's number counts its element's sites in the structure's order.", "Spin–orbit coupling is left out, which can move the gradients at and beside Pt and Sb. In our tests it moved some heavy elements' by next to nothing, and Bi's in Bi₂Se₃ by over half."], "caution": "Some of these results are doubtful; see the notes after them.", "values": {"sites": {"Ca": {"Vzz_1e21_V_per_m2": 0.19, "asymmetry": 0.78, "isotope": "43Ca", "quadrupole_coupling_size_MHz": 0.187, "highest_NQR_line_MHz": 0.037}, "Pt1": {"Vzz_1e21_V_per_m2": 0.93, "asymmetry": 0.0, "Vzz_axis": "along c"}, "Pt2": {"Vzz_1e21_V_per_m2": 1.09, "asymmetry": 0.0, "Vzz_axis": "along c"}, "Pt3": {"Vzz_1e21_V_per_m2": 16.2, "asymmetry": 0.63, "Vzz_axis": "at right angles to c"}, "Cu": {"Vzz_1e21_V_per_m2": 1.36, "asymmetry": 0.0, "isotope": "63Cu", "quadrupole_coupling_size_MHz": 7.25, "highest_NQR_line_MHz": 3.63}, "Sb1": {"Vzz_1e21_V_per_m2": null}, "Sb2": {"Vzz_1e21_V_per_m2": -3.05, "asymmetry": 0.49, "isotope": "121Sb", "quadrupole_coupling_size_MHz": 40.0, "highest_NQR_line_MHz": 11.5}}}, "structure": {"cell": {"a": 4.489, "c": 10.534}, "sites": [["Ca", "2g", 0, 0.5, 0.2555], ["Pt", "1a", 0, 0, 0], ["Pt", "1b", 0.5, 0.5, 0], ["Pt", "2g", 0, 0.5, 0.6229], ["Cu", "1c", 0.5, 0.5, 0.5], ["Sb", "1d", 0, 0, 0.5], ["Sb", "2g", 0, 0.5, 0.8651]], "relaxed_in": "r²SCAN", "starting_structure": "a calculated one from the Alexandria database"}, "ground_state": {"method": "r²SCAN", "program": "dft", "energy_above_hull_meV_per_atom": 63, "magnetic_order": "none"}, "notes_on_the_results": {"notes": ["In 10²¹ V/m², Vzz comes out as +0.32 (asymmetry 0.00) at Sb1. That isn't given as a value, since it changes much with the k-points.", "At Pt1, a coarser mesh of k-points changes the gradient by 21%.", "At Pt2, a coarser mesh of k-points changes the gradient by 9%.", "By Löwdin's projections in the DFT code, Pt1's d orbitals hold 9.16 electrons, and dxy + dx²−y² − (dxz + dyz)/2 − dz² is +0.01, with z along the axis of Vzz; Pt2's d orbitals hold 9.16 electrons, and dxy + dx²−y² − (dxz + dyz)/2 − dz² is +0.03, with z along the axis of Vzz; Pt3's d orbitals hold 9.17 electrons, and dxy + dx²−y² − (dxz + dyz)/2 − dz² is −0.10, with z along the axis of Vzz. These counts move charge from anions to cations, so they compare only between sites with like neighbours, and to about 0.03 electron. A positive imbalance makes Vzz more positive, but uneven p orbitals, which aren't counted, often outweigh it.", "The gradient at Pt1, Pt2 and Pt3 is what is left of large parts that cancel.", "At Ca, Cu and Sb2, a coarser mesh of k-points may change the gradient by up to a quarter, or by 0.04 × 10²¹ V/m² where it is small.", "We haven't compared a gradient at Pt1, Pt2 and Pt3 with measurement, so the known error doesn't cover it."]}, "run_times": {"this_property": ["r²SCAN single point with electric field gradients (10 atoms, 1,960 k-points): 3.6 min on 4 vCPUs (Intel Xeon).", "r²SCAN single point with electric field gradients on a coarser k-mesh as a check (10 atoms, 864 k-points): 2.4 min on 4 vCPUs (Intel Xeon).", "r²SCAN single point (10 atoms, 432 k-points): 65 s on 4 vCPUs (Intel Xeon).", "Together these used 28 vCPU-minutes."]}}